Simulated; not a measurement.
{"formula": "Cs2PdSe8", "space_group": "I4_1/acd", "property": "relaxed structure and ground state", "method": {"name": "vdW-DF2", "program": "VASP 6.6.1", "in_general": "The crystal is relaxed with density functional theory in VASP, a plane-wave PAW code, using vdW-DF2, a nonlocal van der Waals functional, with spin. DFT starts from a learned potential's guess (PET-MAD or PET-OMat) where that lies near the starting structure, and from the starting structure too where the guess goes far. A few collinear magnetic orders are tried wherever a moment survives, and the relaxation keeps the starting symmetry unless such an order lowers it. All this is at 0 K, for perfectly ordered crystals, without zero-point energy, spin–orbit coupling or a Hubbard U. VASP gives the energies, forces and stresses, and our own optimiser moves the atoms and the cell, with the stress corrected for the finite cutoff."}, "values": {"volume_Å3_per_atom": 37.38, "density_g_per_cm3": 4.05, "formation_energy_eV_per_atom": -0.52, "band_gap_eV": 0.93, "least_direct_gap_eV": 0.93, "magnetic_order": "none"}, "structure": {"origin_choice": 2, "cell": {"a": 15.619, "c": 13.484}, "sites": [["Cs", "16f", 0.1143, 0.3643, 0.125], ["Pd", "8a", 0, 0.25, 0.375], ["Se", "32g", 0.0307, 0.0896, 0.8846], ["Se", "32g", 0.0948, 0.0039, 0.3426]], "relaxed_in": "vdW-DF2", "starting_structure": "a calculated one from the Materials Project", "before_relaxation": {"space_group": "I4_1/acd", "origin_choice": 2, "cell": {"a": 15.221, "c": 13.165}, "sites": [["Cs", "16f", 0.1156, 0.3656, 0.125], ["Pd", "8a", 0, 0.25, 0.375], ["Se", "32g", 0.0289, 0.0917, 0.8841], ["Se", "32g", 0.0928, 0.0047, 0.3404]]}}, "notes_on_the_results": {"notes": ["Relaxed Cs₂PdSe₈: space group I4_1/acd, 44 atoms in the primitive cell, 37.38 Å³ per atom, 4.05 g/cm³", "Neighbours: Cs has 10 Se at 3.76 to 4.34 Å and 2 Pd at 4.21 Å [2 more Se at 4.85 Å]. Pd has 4 Se at 2.55 Å [PdSe₄ square]. Se1 has 1 Se at 2.44 Å, 1 Pd at 2.55 Å (Se–Se–Pd 112°) and 3 Cs (1 at 3.76, 1 at 3.80 and 1 at 4.02 Å). Se2 has 2 Se at 2.44 and 2.50 Å (105° apart) and 2 Cs at 3.95 and 4.34 Å.", "Formation energy: −0.520 eV per atom, from bcc Cs (space group Im-3m), fcc Pd (space group Fm-3m, ferromagnetic in vdW-DF2, unlike the real metal) and trigonal Se (space group P3_121).", "Magnetism: no moments survive from a start with parallel spins.", "Band gap (vdW-DF2): 0.93 eV, direct, at the zone-boundary point k = (1, 0, 0). Here k is in the reciprocal axes of the conventional cell."]}, "run_times": {"this_calculation": ["The learned potential PET-MAD, first guess at the structure, which DFT may not use (44 atoms): 11 s on 4 vCPUs (Intel Xeon).", "VASP, vdW-DF2 single point, 2 runs (44 atoms): 7.2 min (4 k-points, spin-polarised, light settings) and 15 min (24 k-points) on 32 vCPUs.", "The learned potential PET-OMat, finite-difference Hessian to precondition DFT's relaxation, 3 runs (44 atoms): 10 to 11 s each on 4 vCPUs (AMD EPYC), summing to 32 s.", "VASP, vdW-DF2 relaxation, 3 runs (44 atoms): from 20 min (2×2×2 k-mesh, 4 steps) to 28 min (4 k-points, 5 steps) on 32 vCPUs, summing to 73 min.", "VASP, vdW-DF2 single point with band energies (44 atoms, 3×3×3 k-mesh, bands at 44 k-points): 36 min on 32 vCPUs (AMD EPYC).", "Together these used 70 vCPU-hours."]}}